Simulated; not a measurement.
{"material": "amorphous Al₅₀Si₅₀ oxynitride with 27% N", "family": "silicate, aluminate and oxynitride glasses", "design": {"Al": 50, "Mg": 0, "Sr": 0, "La": 0, "Y": 0, "Sc": 0, "Ta": 0, "Ti": 0, "nitrogen": 27}, "nominal_atomic_percent": {"Al": 19.67, "Si": 19.67, "O": 44.28, "N": 16.38}, "method": "A learned potential (a NEP fitted to r²SCAN) cooled 16 melts of about 399 atoms from 3781 K at 7 K/ps in LAMMPS. Anions were kept from pairing in the melts, and any percentage of N in the name is of the anions. The densities and neighbours are the potential's, at 300 K, over the 16 that stayed amorphous. The mean coordination counts the anions around a cation, which lie within 2.4 Å of Al and 2.1 Å of Si, or 0.1 Å more for nitrogen. The neighbours are counted in the same way. The rest are means over small cells, which the potential quenched faster. r²SCAN in the DFT code relaxed the atoms without spin, in a cell whose volume the potential had set, and HSE06 was run on the result. A gap lies between a cell's highest filled and lowest empty levels at Γ, so tail and defect states count. The formation energy is from the elements' crystals and O₂ and N₂ molecules, with no correction. The quench is many orders of magnitude faster than any real melt's, and the glass has no hydrogen or pores, so a deposited film may be denser or lighter. This composition may crystallise, unmix or lose nitrogen when it is really melted.", "check_against_measurements": {"summary": "This method's density was compared with 56 measurements on bulk silicate, aluminate and oxynitride glasses, of which 23 were new after the potential's last refit. It was 4% low on average and 11% low at worst, in the only glass with Ta, and a change between two glasses was off by 3.7% (root mean square). Only one glass had Ti, and every one with nitrogen also had Mg, Sr, Sc, Y or La. The number density is the same quantity over the known mean mass, so it has the same errors. No deposited film was compared, and nor was any gap, formation energy or coordination number.", "properties": {"density": {"bar": "met", "least_change_taken_as_resolved": "8%"}, "number density": {"bar": "met", "least_change_taken_as_resolved": "8%"}}}, "density_g_per_cm3": {"mean": 2.767, "standard_error": 0.008}, "atoms_per_nm3": {"mean": 82.451, "standard_error": 0.238}, "mean_coordination": {"mean": 4.146, "standard_error": 0.008}, "formation_energy_ev_per_atom": {"mean": -2.434, "standard_error": 0.011}, "r2scan_gap_ev": {"mean": 3.651, "standard_error": 0.043}, "hse06_gap_ev": {"mean": 4.588, "standard_error": 0.045}, "each_glass_density_g_per_cm3": [2.746, 2.76, 2.774, 2.782, 2.791, 2.822, 2.743, 2.775, 2.765, 2.774, 2.762, 2.698, 2.741, 2.783, 2.733, 2.824], "neighbours": {"Al": {"O": {"number": 3.173, "distance_angstrom": 1.83}, "N": {"number": 1.117, "distance_angstrom": 1.898}}, "Si": {"O": {"number": 2.45, "distance_angstrom": 1.65}, "N": {"number": 1.553, "distance_angstrom": 1.724}}}, "small_cells": {"asked": 6, "relaxed": 6, "with_hse06": 6, "whose_relaxation_ended_early": 0, "with_crystalline_order": 0}, "run_times": ["a learned potential's quench at 7 K/ps in LAMMPS, 4 melts to a run, 4 runs (399 atoms): 4,058 to 4,537 s each on 4 vCPUs (AMD EPYC).", "a learned potential's quench of 6 small cells in LAMMPS (79 atoms): 208 s on 4 vCPUs (AMD EPYC).", "r²SCAN relaxation, 6 runs (79 to 81 atoms): 18 to 45 s each on 16 vCPUs (Intel Xeon).", "r²SCAN single point, 6 runs (79 to 81 atoms): 7 to 14 s each on 16 vCPUs (Intel Xeon).", "HSE06 single point, 6 runs (79 to 81 atoms): 21 to 33 s each on 16 vCPUs (Intel Xeon)."]}